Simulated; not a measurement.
{"film": "amorphous In–Ga–Zn oxide (In:Ga:Zn = 2:1:2)", "defect": "one H in an oxygen vacancy", "method": "Plane-wave PAW DFT in VASP 6.6.1, with the potentials In_d, Ga_d_GW, Zn, O and H, at 450 eV, in a periodic amorphous cell of about 72 metal atoms, made self-consistent at the one k-point (¼, ¼, ¼). Each run begins with a rough one in PBEsol, which in a charged cell gives a BRMIX warning, as it starts from neutral atoms. Every run is a single point at a structure that r²SCAN relaxed in our DFT code, in a cell that a learned potential had quenched. A defect's structure is a minimum from a search about one site. It needn't be the lowest there, nor its charge the stable one. The cell has one defect for about 100 O, and a uniform background cancels any charge. Its O are matched to the perfect film's by the least movement, which also names any vacant site, and a distance from the defect is from the nearest of that site and its H. r²SCAN and LAK are meta-GGAs, and HSE06 is a screened hybrid. A shift is a core electron's binding energy, as XPS sees it, less its element's mean in the perfect cell. An initial-state shift has no hole, and is that of the depth of r²SCAN's 1s level, for the metals too. A shift with the hole comes from the cost in total energy of taking an electron from one atom's O 1s, In 3d, Ga 2p or Zn 2p shell and out of the cell, while the valence electrons relax, without spin, and the atoms and the other core electrons are held. That cost less the 1s level's depth is set against its mean over eight O, or two atoms of that metal, drawn at random from the perfect cell, and the difference is added to the initial-state shift. A defect's cell is aligned with the perfect one on the levels of the half of the atoms that lie furthest from the defect. The atoms described are any hydroxyl's O, the nearest metal to any H on metal and, where electrons are trapped, the nearby metal or pair of metals whose spheres gain most s electrons in r²SCAN. Beside an H, those must also match the metals that hold the electrons in our DFT code. If that leaves no O or no metal, the most changed one is added, which is that within 4 Å whose 1s level the defect moves most, up or down. In, Ga and Zn count as bonded to O within 2.65, 2.35 and 2.5 Å, and to H within 2.45, 2.2 and 2.25, and H to O within 1.3. Sites with no such form, which can be most of them, give no value. Two sites that lead to one form count once, and a quantity is over those that have it in all its methods.", "film's_making": "The film is modelled by 7 cubic, periodic and stoichiometric cells of 161 atoms, with no surface and no hydrogen of their own. A learned potential cooled each from a melt, at 10 K/ps from 1,900 to 700 K, at no pressure. 1 more of this film's cells was dropped for beginning to crystallise. r²SCAN relaxed the cells to zero pressure, though a cube keeps a shear stress of about 1 GPa, and aged them: it put a vacancy (neutral, and +2) or a proton at each O, or a hydride beside each metal atom, relaxed, undid that and relaxed again, and kept any form that was over 0.04 eV lower with no O–O or metal–metal bond. A wider search can still find lower ones. A sputtered or ALD film isn't made so, and its structure may differ.", "known_errors": "An initial-state shift can have the wrong sign beside a defect: in our first 450 or so defects, r²SCAN's hole added 0.4 to 1.0 eV at a hydroxyl, and took 0.3 to 1.0 eV from a metal with trapped electrons, 0.2 ± 0.1 from a hydride's metal and 0.1 ± 0.2 from an O beside a vacancy. Beside a charged defect that was alone, with no free carriers, the shifts would be roughly 0.2 eV higher for each positive charge and lower for each negative one, which can be 100% of them, and that isn't added. The few drawn atoms leave the zero of the shifts with a hole unsure by about 0.04 eV, or 8% of a shift of 0.5 eV. In five defects' cells, a cutoff of 600 eV or four k-points moved r²SCAN's shifts by at most 0.01 eV, or 2% of their mean size. Between gases, such shifts were within about 5% of those of PySCF with all electrons, though each metal had only two or three gases. No larger cell was tried, and no second code has repeated a film.", "lab_check": "Against hydroxyls' measured O 1s shifts in eight crystalline hydroxides and oxyhydroxides, r²SCAN's were 14% (0.16 eV) off on average, mostly too small, which passes our bar of 25%. LAK's and HSE06's were 12% off. In amorphous InGaZnO₄, ZnGa₂O₄ and ZnAl₂O₄, seven separations of O 1s from a metal's line, less the same in that metal's own oxide, were 92% (0.23 eV) off in r²SCAN, which misses that bar, though the sources themselves scatter by 0.1 to 0.3 eV. The shifts of metal–metal bonds in GaSe and InSe had the right sign and were 33% too small, but are too few for a test. No shift at a vacancy or a hydride was checked.", "summary_of": "XPS shifts", "density_g/cm³": 6.03, "cells": 7, "the Ga 2p shift of a metal with a share of the trapped electrons at charge −1 (with two electrons trapped on metals), with the hole, in eV": {"values": 8, "how_many_of_those_are_of_a_form_that": {"is of a sort that in HSE06 is almost never as stable as charge +1, except in Ga-rich films with no In": 8, "is shallow in r²SCAN, and may ionise in a larger cell": 7, "leaves a lasting rearrangement of the film": 2, "lies over another that a wider search found at its site": 5, "relaxes to another structure in HSE06": 1}, "mean": {"r²SCAN": -0.5, "LAK": -0.52, "HSE06": -0.53}, "standard_deviation": {"r²SCAN": 0.13, "LAK": 0.14, "HSE06": 0.15}, "least": {"r²SCAN": -0.7, "LAK": -0.76, "HSE06": -0.75}, "most": {"r²SCAN": -0.32, "LAK": -0.35, "HSE06": -0.33}}, "the Ga 2p shift of the nearest metal to an H on metal at charge +1, with the hole, in eV": {"values": 9, "how_many_of_those_are_of_a_form_that": {"leaves a lasting rearrangement of the film": 1}, "mean": {"r²SCAN": 0.33}, "standard_deviation": {"r²SCAN": 0.12, "LAK": 0.12, "HSE06": 0.13}, "least": {"r²SCAN": 0.14, "LAK": 0.11, "HSE06": 0.13}, "most": {"r²SCAN": 0.49, "LAK": 0.51, "HSE06": 0.51}}, "the Ga 2p shift of the nearest metal to an H on metal at charge −1 (with two electrons trapped on metals), with the hole, in eV": {"values": 7, "how_many_of_those_are_of_a_form_that": {"is shallow in r²SCAN, and may ionise in a larger cell": 7, "leaves a lasting rearrangement of the film": 3, "lies over another that a wider search found at its site": 3, "is of a sort that in HSE06 is almost never as stable as charge +1, except in Ga-rich films with no In": 7}, "mean": {"r²SCAN": 0.02, "LAK": 0.01, "HSE06": 0.01}, "standard_deviation": {"r²SCAN": 0.21}, "least": {"r²SCAN": -0.28, "LAK": -0.3, "HSE06": -0.29}, "most": {"r²SCAN": 0.23, "LAK": 0.26, "HSE06": 0.25}, "mean_by_the_atom's_neighbours,_or_for_a_hydroxyl's_H_by_its_O's": {"3 O and 1 H (4 values)": {"r²SCAN": 0.04, "LAK": 0.02, "HSE06": 0.03}, "4 O and 1 H (3 values)": {"r²SCAN": -0.01, "LAK": 0.01, "HSE06": -0.02}}}, "the In 3d shift of a metal with a share of the trapped electrons at charge −1 (with two electrons trapped on metals), with the hole, in eV": {"values": 28, "how_many_of_those_are_of_a_form_that": {"is of a sort that in HSE06 is almost never as stable as charge +1, except in Ga-rich films with no In": 28, "is shallow in r²SCAN, and may ionise in a larger cell": 18, "leaves a lasting rearrangement of the film": 4, "lies over another that a wider search found at its site": 13, "relaxes to another structure in HSE06": 1}, "mean": {"r²SCAN": -0.31, "LAK": -0.33, "HSE06": -0.37}, "standard_deviation": {"r²SCAN": 0.21, "HSE06": 0.25}, "least": {"HSE06": -0.9}, "most": {"r²SCAN": 0.08, "LAK": 0.04, "HSE06": 0.08}, "mean_by_the_atom's_neighbours,_or_for_a_hydroxyl's_H_by_its_O's": {"4 O (13 values)": {"r²SCAN": -0.27, "LAK": -0.29, "HSE06": -0.31}, "4 O and 1 H (3 values)": {"r²SCAN": -0.12, "LAK": -0.11, "HSE06": -0.16}, "5 O (5 values)": {"r²SCAN": -0.45, "LAK": -0.48, "HSE06": -0.54}}}, "the In 3d shift of the nearest metal to an H on metal at charge +1, with the hole, in eV": {"values": 4, "how_many_of_those_are_of_a_form_that": {"leaves a lasting rearrangement of the film": 1}, "mean": {"r²SCAN": 0.09, "LAK": 0.08, "HSE06": 0.07}, "standard_deviation": {"LAK": 0.2, "HSE06": 0.21}, "least": {"r²SCAN": -0.12, "LAK": -0.14, "HSE06": -0.15}, "most": {"r²SCAN": 0.32, "LAK": 0.31, "HSE06": 0.31}}, "the In 3d shift of the nearest metal to an H on metal at charge −1 (with two electrons trapped on metals), with the hole, in eV": {"values": 10, "how_many_of_those_are_of_a_form_that": {"is of a sort that in HSE06 is almost never as stable as charge +1, except in Ga-rich films with no In": 10, "is shallow in r²SCAN, and may ionise in a larger cell": 8, "leaves a lasting rearrangement of the film": 2, "lies over another that a wider search found at its site": 6, "relaxes to another structure in HSE06": 1}, "mean": {"r²SCAN": -0.11, "LAK": -0.13, "HSE06": -0.13}, "least": {"r²SCAN": -0.39, "LAK": -0.42}, "most": {"LAK": 0.21, "HSE06": 0.2}, "mean_by_the_atom's_neighbours,_or_for_a_hydroxyl's_H_by_its_O's": {"4 O and 1 H (3 values)": {"r²SCAN": -0.15, "HSE06": -0.16}, "5 O and 1 H (7 values)": {"r²SCAN": -0.09, "LAK": -0.11, "HSE06": -0.12}}}, "the O 1s shift of the most changed O within 4 Å at charge +1, with the hole, in eV": {"values": 21, "how_many_of_those_are_of_a_form_that": {"leaves a lasting rearrangement of the film": 4, "lies over another that a wider search found at its site": 1}, "mean": {"r²SCAN": 0.11, "LAK": 0.12, "HSE06": 0.11}, "standard_deviation": {"LAK": 0.35}, "least": {"r²SCAN": -0.48, "LAK": -0.46, "HSE06": -0.49}, "most": {"r²SCAN": 0.88, "LAK": 0.87, "HSE06": 0.9}}, "the O 1s shift of the most changed O within 4 Å at charge −1 (with two electrons trapped on metals), with the hole, in eV": {"values": 25, "how_many_of_those_are_of_a_form_that": {"is of a sort that in HSE06 is almost never as stable as charge +1, except in Ga-rich films with no In": 25, "is shallow in r²SCAN, and may ionise in a larger cell": 18, "leaves a lasting rearrangement of the film": 5, "lies over another that a wider search found at its site": 12, "relaxes to another structure in HSE06": 1}, "mean": {"r²SCAN": -0.14, "LAK": -0.15, "HSE06": -0.15}, "standard_deviation": {"r²SCAN": 0.56, "LAK": 0.57, "HSE06": 0.58}, "least": {"r²SCAN": -0.92, "LAK": -0.94, "HSE06": -0.93}, "most": {"r²SCAN": 1.08, "LAK": 1.06, "HSE06": 1.11}, "mean_by_the_atom's_neighbours,_or_for_a_hydroxyl's_H_by_its_O's": {"In3Zn (3 values)": {"HSE06": 0.45}, "InGaZn (3 values)": {"r²SCAN": -0.27, "LAK": -0.27, "HSE06": -0.29}, "InZn2 (3 values)": {"r²SCAN": -0.52, "LAK": -0.54, "HSE06": -0.55}, "InZn3 (3 values)": {"r²SCAN": -0.53, "LAK": -0.56, "HSE06": -0.57}}}, "the Zn 2p shift of a metal with a share of the trapped electrons at charge −1 (with two electrons trapped on metals), with the hole, in eV": {"values": 5, "how_many_of_those_are_of_a_form_that": {"is shallow in r²SCAN, and may ionise in a larger cell": 4, "leaves a lasting rearrangement of the film": 2, "is of a sort that in HSE06 is almost never as stable as charge +1, except in Ga-rich films with no In": 5, "lies over another that a wider search found at its site": 1}, "mean": {"r²SCAN": 0.03, "LAK": -0.05, "HSE06": -0.03}, "standard_deviation": {"r²SCAN": 0.4}, "least": {"r²SCAN": -0.39, "LAK": -0.5, "HSE06": -0.48}, "most": {"r²SCAN": 0.47, "LAK": 0.38, "HSE06": 0.45}}, "the Zn 2p shift of the nearest metal to an H on metal at charge +1, with the hole, in eV": {"values": 8, "how_many_of_those_are_of_a_form_that": {"leaves a lasting rearrangement of the film": 2, "lies over another that a wider search found at its site": 1}, "mean": {"r²SCAN": 0.4, "LAK": 0.37, "HSE06": 0.39}, "standard_deviation": {"r²SCAN": 0.25, "LAK": 0.26, "HSE06": 0.26}, "least": {"r²SCAN": 0.07, "LAK": 0.02, "HSE06": 0.04}, "most": {"r²SCAN": 0.68, "LAK": 0.68, "HSE06": 0.7}}, "the Zn 2p shift of the nearest metal to an H on metal at charge −1 (with two electrons trapped on metals), with the hole, in eV": {"values": 7, "how_many_of_those_are_of_a_form_that": {"is of a sort that in HSE06 is almost never as stable as charge +1, except in Ga-rich films with no In": 7, "lies over another that a wider search found at its site": 3, "is shallow in r²SCAN, and may ionise in a larger cell": 3}, "standard_deviation": {"LAK": 0.2}, "least": {"r²SCAN": -0.04, "LAK": -0.11, "HSE06": -0.03}, "most": {"r²SCAN": 0.56, "LAK": 0.55, "HSE06": 0.54}}, "the change from the perfect film in the mean initial-state shift of the O within 4 Å of the defect at charge +1, in eV": {"values": 21, "how_many_of_those_are_of_a_form_that": {"leaves a lasting rearrangement of the film": 4, "lies over another that a wider search found at its site": 1}, "mean": {"r²SCAN": 0.11}, "standard_deviation": {"r²SCAN": 0.09}, "least": {"r²SCAN": -0.07}, "most": {"r²SCAN": 0.25}}, "the change from the perfect film in the mean initial-state shift of the O within 4 Å of the defect at charge −1 (with two electrons trapped on metals), in eV": {"values": 25, "how_many_of_those_are_of_a_form_that": {"is of a sort that in HSE06 is almost never as stable as charge +1, except in Ga-rich films with no In": 25, "is shallow in r²SCAN, and may ionise in a larger cell": 18, "leaves a lasting rearrangement of the film": 5, "lies over another that a wider search found at its site": 12, "relaxes to another structure in HSE06": 1}, "mean": {"r²SCAN": -0.04}, "standard_deviation": {"r²SCAN": 0.09}, "least": {"r²SCAN": -0.23}}, "the change from the perfect film in the number of the cell's O with an initial-state shift of over +0.8 eV at charge +1": {"values": 21, "how_many_of_those_are_of_a_form_that": {"leaves a lasting rearrangement of the film": 4, "lies over another that a wider search found at its site": 1}, "mean": {"r²SCAN": -0.05}, "standard_deviation": {"r²SCAN": 0.74}, "least": {"r²SCAN": -2.0}, "most": {"r²SCAN": 1.0}}, "the change from the perfect film in the number of the cell's O with an initial-state shift of over +0.8 eV at charge −1 (with two electrons trapped on metals)": {"values": 25, "how_many_of_those_are_of_a_form_that": {"is of a sort that in HSE06 is almost never as stable as charge +1, except in Ga-rich films with no In": 25, "is shallow in r²SCAN, and may ionise in a larger cell": 18, "leaves a lasting rearrangement of the film": 5, "lies over another that a wider search found at its site": 12, "relaxes to another structure in HSE06": 1}, "mean": {"r²SCAN": -0.44}, "standard_deviation": {"r²SCAN": 1.0}, "least": {"r²SCAN": -3.0}, "most": {"r²SCAN": 1.0}}}